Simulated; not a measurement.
{"formula": "MgSn(BO3)2", "space_group": "R-3", "property": "quasiparticle band gap", "method": {"name": "G₀W₀ from r²SCAN, without phonons or spin–orbit coupling, but for the values that name the coupling", "program": "dft", "known_error": "In our tests on 11 crystals to which it gave over 7 eV, G₀W₀ from r²SCAN missed the measured band gap by 0.45 eV on average and by up to 0.9, and was too wide in all five oxides and too narrow in three of four fluorides."}, "notes": ["For the gap with spin–orbit coupling, each band edge is moved as the coupling moves it in r²SCAN.", "Excitons absorb light below this gap: by some tens of meV in a covalent semiconductor, by up to several tenths of an eV in an oxide, and by 1 to 4 eV where molecular ions or separate groups, such as NO₂⁻ or VO₄³⁻, hold them.", "The DFT code gives the quasiparticle levels, and our own scripts extrapolate them in plane waves and k-points and interpolate them onto a denser mesh of k-points.", "Coordinates of k are in the reciprocal axes of the conventional cell."], "structure": {"cell": {"a": 4.715, "c": 14.937}, "sites": [["Mg", "3a", 0, 0, 0], ["Sn", "3b", 0, 0, 0.5], ["B", "6c", 0, 0, 0.248], ["O", "18f", 0.0024, 0.2932, 0.2485]], "relaxed_in": "r²SCAN", "starting_structure": "a calculated one from the Materials Project"}, "values": {"band_gap_eV": 7.03, "gap_type": "indirect", "valence_top_at": "near k = (0.33, 0.24, 0.02)", "conduction_bottom_at": "Γ", "least_direct_gap_eV": 7.11, "least_direct_gap_at": "Γ", "numerical_error_eV": 0.07, "quasiparticle_weight_at_valence_top": 0.8, "quasiparticle_weight_at_conduction_bottom": 0.85, "gap_between_the_same_states_in_r²SCAN_eV": 4.68, "gap_between_the_same_states_with_bare_exchange_eV": 14.8, "band_gap_with_spin_orbit_eV": 7.04, "gap_type_with_spin_orbit": "indirect, but nearly direct", "least_direct_gap_with_spin_orbit_eV": 7.1}, "ground_state": {"method": "r²SCAN", "program": "dft", "energy_above_hull_meV_per_atom": 0, "band_gap_eV": 4.68, "band_gap_with_spin_orbit_eV": 4.68, "magnetic_order": "none"}, "notes_on_the_results": {"notes": ["On 64 k-points, with the screening and the empty bands cut off at 100 eV, G₀W₀'s gap is an unconverged 6.69 eV. Extrapolating the mesh, from 32 and 64 points, changes that by 0.00 eV. Extrapolating the basis, by runs with harder PAW files and cutoffs of up to 260 eV on a coarser mesh, and by a remainder that is fitted to higher cutoffs in small cells, changes it by +0.34 eV. An edge lies between the mesh's points, where the correction is interpolated. The numerical error is about ±0.07 eV, mostly from the basis.", "Spin–orbit coupling changes r²SCAN's gap by under 0.02 eV."]}, "run_times": {"this_property": ["G₀W₀@r²SCAN quasiparticle energies with their ground state, 6 runs (10 atoms): from 4 s (2×2×2 k-mesh, 251 bands, 100 eV screening cutoff) to 14 s (2×2×2 k-mesh, 950 bands, 260 eV screening cutoff) on 4 vCPUs (AMD EPYC), summing to 46 s.", "r²SCAN single point with band energies, 2 runs (10 atoms, 100 k-points): 5 s (bands at 2 k-points) and 6 s (bands at 10 k-points) on 4 vCPUs (Intel Xeon 6975P-C).", "r²SCAN+SOC single point with band energies (10 atoms, 100 k-points, with a search for the band edges over many further k-points): 29 s on 4 vCPUs (Intel Xeon Platinum 8175M).", "Together these used 5.7 vCPU-minutes."]}}